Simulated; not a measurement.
{"formula": "BaCaTi2O6", "space_group": "Amm2", "property": "band gap under pressure", "method": {"name": "r²SCAN, from cells of slightly less and more volume with the shape and atoms relaxed, at 0 K", "program": "dft", "known_error": "In our tests of r²SCAN on nine mostly stiff crystals without moments, the gap's dE/d ln V was on average 1.0 eV from the measured one and its dE/dP 7 meV per GPa, though a soft crystal's error per GPa can be many times that."}, "notes": ["The remaining notes are on the crystal's structure and ground state.", "The gap in r²SCAN is typically 20 to 30% too narrow, by our tests."], "caution": "Some of these results are doubtful; see the notes after them.", "structure": {"cell": {"a": 3.828, "b": 7.652, "c": 8.689}, "sites": [["Ba", "2a", 0, 0, 0], ["Ca", "2a", 0, 0, 0.4378], ["Ti", "4e", 0.5, 0.2386, 0.7302], ["O", "2b", 0.5, 0, 0.2481], ["O", "2b", 0.5, 0, 0.7929], ["O", "4d", 0, 0.2444, 0.271], ["O", "4e", 0.5, 0.213, 0.5264]], "relaxed_in": "r²SCAN", "starting_structure": "a calculated one, made by putting other elements into a structure from the Materials Project or the Crystallography Open Database and relaxing it with the learned potential PET-OMat"}, "values": {"gap_slope_with_pressure_meV_per_GPa": -2.1, "gap_slope_with_log_volume_eV": 0.16, "least_direct_gap_slope_with_log_volume_eV": null, "hydrostatic_bulk_modulus_GPa": 74.1}, "ground_state": {"method": "r²SCAN", "program": "dft", "energy_above_hull_meV_per_atom": 31, "band_gap_eV": 2.51, "magnetic_order": "none"}, "notes_on_the_results": {"notes": ["With 2% less and more volume (steps of 0.02 in ln V), and the shape and atoms relaxed, the pressure changes by +1.49 and −1.48 GPa, which is a bulk modulus of 74.1 GPa. Each 1% of volume changes a by −0.13%, b by 0.00% and c by 1.13%.", "The r²SCAN gap changes by −5 meV when squeezed and by +2 meV when stretched, so dE/d ln V is 0.16 eV and dE/dP is −2.1 meV per GPa. The two sides differ, so that slope is rough.", "The least direct gap changes by −42 meV when squeezed and by +21 meV when stretched. Those make no single slope. The squeezed side alone gives a dE/d ln V of 2.12 eV and the stretched side 1.05, and neither counts as a result.", "A slope of under 1 eV in the volume is within the method's error, so even its sign is unsure."]}, "run_times": {"this_property": ["r²SCAN relaxation in a fixed cell, 6 runs (10 atoms, 300 k-points): from 7 s (1 step) to 13 s (6 steps) on 16 vCPUs (AMD EPYC), summing to 69 s.", "r²SCAN single point with band energies, 3 runs (10 atoms, 72 k-points, bands at 45 k-points): 12 to 13 s each on 4 vCPUs (AMD EPYC), summing to 37 s.", "Together these used 21 vCPU-minutes."]}}